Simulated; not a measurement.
{"material": "amorphous La₂Si₂O₇ on monolayer WSe₂", "family": "amorphous insulators on monolayer channels", "design": {"channel": "WSe2", "host": "Si", "guest": "La", "share": 0.5, "nitrogen": 0}, "what": "one periodic stack of amorphous La₂Si₂O₇ and monolayer WSe₂, with two interfaces", "formula": "La22W12H8O81Se24Si22", "method": "A stack is periodic, with one perfect trigonal prismatic sheet of 12 formula units between the two faces of a film of the insulator. The film was melted and quenched alone by the learned potential PET-MAD, with every mass set to 25 u, and four hydrogens on each face, which extra anions balance (two H₂O in an oxide). Restraints kept it within 21 Å, the anions apart, and each hydrogen on an anion near its face. That potential, with D3's dispersion, laid the sheet on the film and set the stack's height. Then r²SCAN+rVV10 relaxed its atoms for up to about eight steps at Γ, and r²SCAN at one other k-point lined up the sheet and the film's middle by the potentials at their atoms. The insulator's edges are medians over 6 cells of the glass alone, which PET-MAD quenched and r²SCAN relaxed. They are from PBE0 with 1/ε∞ of exact exchange, in one snapshot of PET-MAD's zero-point and 300 K vibrations. The sheet is cut from the 2H crystal, as r²SCAN+rVV10 relaxes that. Its edges are the free sheet's in HSE06, each moved as spin–orbit coupling moves r²SCAN's. The code is our DFT code, but for the crystal, the spin–orbit shifts and the glass's ε∞, which are VASP's.", "check_against_measurements": {"summary": "This method failed its check, against 20 barriers for holes by photoemission on MoS₂ and WS₂ of one or more layers. A change of insulator was 1.31 eV off (root mean square), where 0.5 was allowed and predicting no change gives 1.28. The values were 1.0 eV off, and the worst, one each of TiO₂ and ZnO, 2.5 eV. Three changes of channel on silica were 0.95 eV off, against 0.57. Six conduction edges by internal photoemission were from 0.4 eV too low to 1.4 eV too high. These figures are from before hydrogen was tethered to the anions in the melt. The channel's gap, which the barrier for electrons subtracts, is unchecked, as are the density, the permittivity and the bonds.", "properties": {}}, "caveats": ["The barriers rest on the dipoles of the film's faces, which the potential and the assumed amount of hydrogen set, and the standard errors leave that out. The potential feels no long-range field, and nothing keeps a film unpolarised. So a stack's barriers are for the film's middle, between faces whose own can differ by 2 eV. An insulator that is grown on a sheet may meet it quite differently, and its screening of the sheet's gap isn't included.", "A stack has a gap if r²SCAN gives it over 0.3 eV at its one k-point. The others are averaged in, and the mean is unsound if they are the majority.", "By our own rule, a cell is partly crystallised if its cations' strongest Bragg peak is over half a perfect crystal's. Glassy ones have 0.15 to 0.4 of it, and some lie between.", "The hybrid's gaps of these glasses can miss those of real films by about 2 eV either way. Silica's is 9.9 eV against a measured 8.9 (Afanas'ev and Stesmans, 2000).", "The quick quench leaves defects in some films, such as molecules of water, or silicon with under four anions."], "against_photoemission": "This very pair wasn't compared. In the check's SiO₂ on multilayer WSe₂, the insulator's conduction edge over the channel's valence edge is 0.41 eV below one group's measured value. This design may miss by another amount.", "this_stack": {"electron_barrier_ev": 2.599, "hole_barrier_ev": 2.384, "r2scan_gap_at_one_k_point_ev": 2.193}, "mean_of_all_stacks": {"electron_barrier_ev": 2.345, "hole_barrier_ev": 2.643, "percent_with_a_gap": 100.0}, "partly_crystallised": false, "strongest_bragg_peak_of_the_cations": 0.248, "closest_pair_across_without_hydrogen": {"atoms": "Se–O", "angstrom": 2.86}, "hydrogens_on_no_anion": 0, "oxygens_with_two_or_more_hydrogens": 0, "silicons_with_under_four_anions": 0, "quench_ps": 14.4, "structure_from_learned_potential": {"lattice_angstrom": [[11.424, 0.0, 0.0], [-5.712, 9.894, 0.0], [0.0, 0.0, 25.59]], "sites_fractional": [["W", 0.1679, 0.6619, 0.0556], ["Se", 0.8334, 0.3287, 0.9904], ["Se", 0.8356, 0.3301, 0.1203], ["W", 0.3336, 0.9945, 0.0566], ["Se", 0.0013, 0.662, 0.9908], ["Se", 0.0015, 0.6629, 0.1205], ["W", 0.1695, 0.1637, 0.0548], ["Se", 0.8349, 0.8298, 0.9906], ["Se", 0.835, 0.8295, 0.1207], ["W", 0.3351, 0.4963, 0.0544], ["Se", 0.0023, 0.1638, 0.9908], ["Se", 0.0038, 0.1647, 0.1197], ["W", 0.5016, 0.8287, 0.0556], ["Se", 0.1682, 0.4965, 0.9897], ["Se", 0.1689, 0.4958, 0.1201], ["W", 0.501, 0.3292, 0.0552], ["Se", 0.1695, 0.9962, 0.9908], ["Se", 0.1672, 0.9967, 0.1208], ["W", 0.6683, 0.6624, 0.0555], ["Se", 0.3362, 0.3298, 0.9895], ["Se", 0.3343, 0.3301, 0.1195], ["W", 0.8362, 0.9966, 0.056], ["Se", 0.5033, 0.6635, 0.9898], ["Se", 0.501, 0.6619, 0.1202], ["W", 0.6687, 0.1628, 0.0561], ["Se", 0.3338, 0.829, 0.9915], ["Se", 0.3345, 0.828, 0.121], ["W", 0.8343, 0.4957, 0.0554], ["Se", 0.5001, 0.1592, 0.9922], ["Se", 0.5013, 0.163, 0.1208], ["W", 0.0016, 0.8296, 0.0555], ["Se", 0.6679, 0.4955, 0.9905], ["Se", 0.6677, 0.4955, 0.1204], ["W", 0.002, 0.3308, 0.0551], ["Se", 0.6702, 0.9969, 0.9916], ["Se", 0.6682, 0.9955, 0.1206], ["O", 0.8191, 0.9298, 0.3891], ["O", 0.1288, 0.7135, 0.4736], ["O", 0.3575, 0.4168, 0.7831], ["La", 0.0445, 0.8341, 0.6186], ["O", 0.8521, 0.9004, 0.7655], ["La", 0.6711, 0.6749, 0.7104], ["O", 0.3046, 0.4482, 0.6873], ["O", 0.1964, 0.491, 0.4067], ["O", 0.9365, 0.3168, 0.2399], ["La", 0.6953, 0.8452, 0.8588], ["O", 0.0772, 0.4604, 0.3177], ["O", 0.5242, 0.4802, 0.8677], ["O", 0.097, 0.213, 0.2679], ["O", 0.4739, 0.9839, 0.7325], ["O", 0.7605, 0.2729, 0.8401], ["O", 0.5746, 0.2934, 0.8935], ["Si", 0.8318, 0.8088, 0.3619], ["O", 0.8194, 0.3865, 0.3134], ["Si", 0.1577, 0.3743, 0.4543], ["Si", 0.638, 0.3365, 0.5427], ["La", 0.0635, 0.0978, 0.3596], ["Si", 0.3181, 0.9832, 0.5615], ["La", 0.197, 0.6083, 0.5352], ["O", 0.5463, 0.8268, 0.3018], ["Si", 0.5816, 0.046, 0.5286], ["O", 0.4272, 0.7605, 0.7707], ["O", 0.205, 0.0247, 0.5534], ["Si", 0.9137, 0.8147, 0.7922], ["O", 0.8806, 0.4012, 0.7445], ["O", 0.6212, 0.4576, 0.7312], ["Si", 0.54, 0.8158, 0.4692], ["Si", 0.803, 0.3862, 0.3767], ["O", 0.65, 0.2602, 0.69], ["O", 0.3372, 0.4187, 0.2978], ["O", 0.29, 0.4501, 0.4908], ["La", 0.0627, 0.7741, 0.3067], ["O", 0.4795, 0.2877, 0.5452], ["O", 0.7376, 0.2405, 0.4007], ["O", 0.1329, 0.0384, 0.6678], ["O", 0.9165, 0.0759, 0.5942], ["O", 0.1966, 0.8158, 0.6924], ["Si", 0.9406, 0.1869, 0.2641], ["O", 0.9254, 0.8765, 0.3095], ["O", 0.5228, 0.2301, 0.7806], ["La", 0.8861, 0.2121, 0.8008], ["O", 0.7094, 0.4172, 0.597], ["O", 0.6137, 0.741, 0.4945], ["O", 0.5892, 0.6594, 0.7968], ["O", 0.4492, 0.0351, 0.3563], ["O", 0.9478, 0.5883, 0.8451], ["O", 0.8924, 0.7745, 0.5442], ["La", 0.0372, 0.6377, 0.743], ["O", 0.7312, 0.4764, 0.3916], ["La", 0.7627, 0.8636, 0.5691], ["O", 0.0389, 0.373, 0.4891], ["O", 0.1245, 0.2344, 0.4286], ["O", 0.5642, 0.4211, 0.3156], ["Si", 0.6224, 0.5122, 0.3677], ["La", 0.9416, 0.0509, 0.688], ["O", 0.6072, 0.8607, 0.6996], ["O", 0.3035, 0.0012, 0.8392], ["O", 0.1995, 0.6965, 0.3625], ["O", 0.0729, 0.8649, 0.7832], ["O", 0.4294, 0.2918, 0.2321], ["O", 0.8423, 0.6676, 0.7636], ["O", 0.393, 0.7646, 0.4933], ["La", 0.4223, 0.6232, 0.3465], ["O", 0.8194, 0.1656, 0.7079], ["Si", 0.1043, 0.537, 0.3738], ["Si", 0.5502, 0.298, 0.7229], ["O", 0.5966, 0.9692, 0.578], ["O", 0.2445, 0.8226, 0.5758], ["La", 0.9064, 0.6478, 0.4761], ["O", 0.514, 0.8066, 0.4065], ["La", 0.3111, 0.2177, 0.6143], ["La", 0.4124, 0.8662, 0.6485], ["Si", 0.3019, 0.4898, 0.6259], ["La", 0.9362, 0.267, 0.5656], ["O", 0.4057, 0.2316, 0.6941], ["Si", 0.2365, 0.4036, 0.7453], ["Si", 0.9552, 0.4421, 0.277], ["O", 0.3658, 0.5936, 0.849], ["O", 0.9147, 0.6082, 0.6563], ["Si", 0.3038, 0.6536, 0.8059], ["Si", 0.4129, 0.3323, 0.2915], ["O", 0.8875, 0.148, 0.3231], ["La", 0.2848, 0.0237, 0.744], ["O", 0.8811, 0.3642, 0.6415], ["Si", 0.3229, 0.0399, 0.3301], ["O", 0.9181, 0.7578, 0.3956], ["O", 0.6609, 0.9873, 0.7969], ["O", 0.994, 0.5838, 0.2524], ["O", 0.1566, 0.3796, 0.6006], ["O", 0.208, 0.7083, 0.8247], ["O", 0.958, 0.4947, 0.3995], ["Si", 0.4595, 0.5309, 0.8254], ["La", 0.124, 0.828, 0.8722], ["O", 0.2042, 0.524, 0.7662], ["O", 0.6289, 0.9874, 0.4778], ["La", 0.3037, 0.872, 0.4294], ["Si", 0.5535, 0.906, 0.7503], ["La", 0.6712, 0.0299, 0.3652], ["Si", 0.8677, 0.4905, 0.6142], ["O", 0.6756, 0.2126, 0.5344], ["O", 0.6859, 0.6708, 0.3473], ["O", 0.101, 0.2603, 0.7471], ["O", 0.8742, 0.0684, 0.8712], ["O", 0.3311, 0.1892, 0.3235], ["O", 0.404, 0.0588, 0.6133], ["O", 0.428, 0.0173, 0.5129], ["O", 0.6965, 0.4498, 0.4975], ["Si", 0.8037, 0.2954, 0.6976], ["La", 0.5004, 0.4924, 0.5039], ["O", 0.2576, 0.9493, 0.2786], ["La", 0.5345, 0.0948, 0.8517], ["O", 0.4223, 0.4769, 0.5973], ["O", 0.9619, 0.5264, 0.5628], ["O", 0.5173, 0.8835, 0.8859], ["O", 0.5055, 0.499, 0.4065], ["O", 0.3209, 0.6386, 0.6196], ["O", 0.8319, 0.8277, 0.6501], ["O", 0.8931, 0.8071, 0.855], ["O", 0.1978, 0.9693, 0.374], ["La", 0.7047, 0.4484, 0.8257], ["O", 0.852, 0.0585, 0.2254], ["H", 0.8489, 0.977, 0.2376], ["H", 0.5063, 0.3592, 0.213], ["H", 0.5434, 0.8448, 0.2652], ["H", 0.1771, 0.3042, 0.2727], ["H", 0.9251, 0.0946, 0.9034], ["H", 0.5105, 0.3253, 0.8969], ["H", 0.4565, 0.8293, 0.9132], ["H", 0.9818, 0.5327, 0.8589]]}, "structure_after_r2scan": {"lattice_angstrom": [[11.424, 0.0, 0.0], [-5.712, 9.894, 0.0], [0.0, 0.0, 25.59]], "sites_fractional": [["W", 0.1387, 0.6784, 0.0607], ["Se", 0.804, 0.3451, 0.995], ["Se", 0.8058, 0.347, 0.1263], ["W", 0.3031, 0.0098, 0.0616], ["Se", 0.9716, 0.6786, 0.9953], ["Se", 0.9716, 0.6794, 0.1255], ["W", 0.1398, 0.1795, 0.0601], ["Se", 0.8038, 0.8457, 0.995], ["Se", 0.8049, 0.8453, 0.1257], ["W", 0.3042, 0.5113, 0.0602], ["Se", 0.9724, 0.1801, 0.9957], ["Se", 0.9738, 0.1811, 0.1249], ["W", 0.473, 0.8465, 0.0608], ["Se", 0.1381, 0.5124, 0.9948], ["Se", 0.1385, 0.5121, 0.1261], ["W", 0.4708, 0.3449, 0.0606], ["Se", 0.139, 0.0116, 0.995], ["Se", 0.1368, 0.0121, 0.1262], ["W", 0.6385, 0.678, 0.0605], ["Se", 0.3058, 0.3459, 0.9945], ["Se", 0.3042, 0.3456, 0.1258], ["W", 0.8056, 0.0129, 0.0609], ["Se", 0.4719, 0.6787, 0.9956], ["Se", 0.4715, 0.6782, 0.1256], ["W", 0.6393, 0.1797, 0.0613], ["Se", 0.3057, 0.8456, 0.9955], ["Se", 0.305, 0.844, 0.1265], ["W", 0.8043, 0.5115, 0.0604], ["Se", 0.4691, 0.1753, 0.997], ["Se", 0.4709, 0.1774, 0.1261], ["W", 0.9713, 0.8459, 0.0602], ["Se", 0.6377, 0.511, 0.995], ["Se", 0.6382, 0.5115, 0.1259], ["W", 0.9717, 0.3472, 0.0605], ["Se", 0.6403, 0.0152, 0.9963], ["Se", 0.6395, 0.0127, 0.1266], ["O", 0.829, 0.9258, 0.3865], ["O", 0.1355, 0.7101, 0.4703], ["O", 0.3658, 0.4109, 0.7796], ["La", 0.0554, 0.8292, 0.6173], ["O", 0.8631, 0.895, 0.7645], ["La", 0.6843, 0.6683, 0.7095], ["O", 0.3098, 0.4365, 0.6825], ["O", 0.2002, 0.4881, 0.4033], ["O", 0.9349, 0.3051, 0.2378], ["La", 0.7041, 0.8411, 0.855], ["O", 0.0781, 0.4532, 0.3146], ["O", 0.5318, 0.4704, 0.8649], ["O", 0.103, 0.2094, 0.2657], ["O", 0.4849, 0.9793, 0.7283], ["O", 0.7726, 0.2696, 0.8411], ["O", 0.5865, 0.2882, 0.8978], ["Si", 0.8401, 0.8056, 0.3579], ["O", 0.8193, 0.3767, 0.3111], ["Si", 0.1632, 0.374, 0.4516], ["Si", 0.6478, 0.334, 0.5403], ["La", 0.0732, 0.0952, 0.3582], ["Si", 0.3283, 0.981, 0.5595], ["La", 0.2047, 0.6056, 0.5336], ["O", 0.5563, 0.8287, 0.2998], ["Si", 0.5906, 0.0431, 0.5258], ["O", 0.4406, 0.7766, 0.7837], ["O", 0.2159, 0.0238, 0.5526], ["Si", 0.9236, 0.8093, 0.7927], ["O", 0.8929, 0.3965, 0.7441], ["O", 0.6285, 0.45, 0.7337], ["Si", 0.5462, 0.8108, 0.4672], ["Si", 0.8061, 0.3811, 0.3746], ["O", 0.6616, 0.2591, 0.69], ["O", 0.3383, 0.4143, 0.2972], ["O", 0.2965, 0.4525, 0.4876], ["La", 0.0705, 0.7718, 0.3004], ["O", 0.4889, 0.2832, 0.5423], ["O", 0.7411, 0.2367, 0.3999], ["O", 0.1424, 0.0326, 0.6673], ["O", 0.9269, 0.0757, 0.5932], ["O", 0.2053, 0.8077, 0.6915], ["Si", 0.9454, 0.1796, 0.2634], ["O", 0.931, 0.8738, 0.3049], ["O", 0.5339, 0.2201, 0.7821], ["La", 0.8974, 0.2096, 0.8002], ["O", 0.7173, 0.4124, 0.5953], ["O", 0.6188, 0.7349, 0.4929], ["O", 0.5931, 0.6537, 0.7946], ["O", 0.4556, 0.0318, 0.3546], ["O", 0.9527, 0.5845, 0.8494], ["O", 0.905, 0.7747, 0.5416], ["La", 0.0459, 0.6327, 0.7426], ["O", 0.7338, 0.4712, 0.3888], ["La", 0.7754, 0.8621, 0.5664], ["O", 0.0439, 0.3718, 0.4866], ["O", 0.1316, 0.2333, 0.4268], ["O", 0.5697, 0.4201, 0.3116], ["Si", 0.6276, 0.5097, 0.3641], ["La", 0.9529, 0.047, 0.6865], ["O", 0.6023, 0.8392, 0.7023], ["O", 0.3169, 0.984, 0.8402], ["O", 0.2033, 0.6922, 0.3582], ["O", 0.0831, 0.8587, 0.7843], ["O", 0.4295, 0.2957, 0.2287], ["O", 0.8516, 0.6615, 0.7646], ["O", 0.3996, 0.7629, 0.4908], ["La", 0.428, 0.6226, 0.3431], ["O", 0.829, 0.1608, 0.7058], ["Si", 0.1076, 0.5328, 0.3701], ["Si", 0.5601, 0.2907, 0.7248], ["O", 0.6068, 0.9665, 0.5752], ["O", 0.2543, 0.8204, 0.574], ["La", 0.9144, 0.6468, 0.4728], ["O", 0.5212, 0.802, 0.4044], ["La", 0.3264, 0.2135, 0.615], ["La", 0.4261, 0.8634, 0.6459], ["Si", 0.3109, 0.4858, 0.6217], ["La", 0.9428, 0.2646, 0.5634], ["O", 0.4155, 0.2229, 0.6958], ["Si", 0.2471, 0.4025, 0.7416], ["Si", 0.9547, 0.4323, 0.2744], ["O", 0.3691, 0.5784, 0.8484], ["O", 0.9168, 0.6042, 0.6568], ["Si", 0.3114, 0.6468, 0.8072], ["Si", 0.4163, 0.3309, 0.2894], ["O", 0.8968, 0.1476, 0.3232], ["La", 0.2957, 0.0137, 0.7442], ["O", 0.8914, 0.3635, 0.6406], ["Si", 0.3307, 0.0381, 0.3277], ["O", 0.9271, 0.7529, 0.3903], ["O", 0.6751, 0.9912, 0.795], ["O", 0.9928, 0.5736, 0.2493], ["O", 0.1625, 0.388, 0.5961], ["O", 0.2044, 0.6848, 0.8289], ["O", 0.9618, 0.4906, 0.3963], ["Si", 0.4668, 0.5219, 0.823], ["La", 0.1312, 0.8195, 0.8735], ["O", 0.2273, 0.5327, 0.7602], ["O", 0.6369, 0.9829, 0.4752], ["La", 0.3108, 0.8678, 0.4265], ["Si", 0.5613, 0.9029, 0.7509], ["La", 0.6799, 0.0275, 0.3638], ["Si", 0.8751, 0.4884, 0.6137], ["O", 0.6853, 0.2098, 0.5319], ["O", 0.693, 0.6683, 0.344], ["O", 0.1084, 0.2621, 0.7456], ["O", 0.8814, 0.0632, 0.8713], ["O", 0.3386, 0.1876, 0.3215], ["O", 0.4164, 0.0562, 0.6111], ["O", 0.4369, 0.0143, 0.5105], ["O", 0.7067, 0.4485, 0.4956], ["Si", 0.8148, 0.2919, 0.6966], ["La", 0.5029, 0.4826, 0.4999], ["O", 0.2682, 0.9488, 0.2756], ["La", 0.5481, 0.0895, 0.8552], ["O", 0.4256, 0.4639, 0.593], ["O", 0.9721, 0.5316, 0.5629], ["O", 0.5381, 0.8818, 0.8944], ["O", 0.5103, 0.496, 0.4028], ["O", 0.3425, 0.6393, 0.6161], ["O", 0.8402, 0.8251, 0.6477], ["O", 0.8998, 0.8031, 0.8554], ["O", 0.2039, 0.9665, 0.3704], ["La", 0.7152, 0.4416, 0.827], ["O", 0.8563, 0.0431, 0.2285], ["H", 0.858, 0.9661, 0.2439], ["H", 0.5194, 0.3462, 0.2146], ["H", 0.5656, 0.8484, 0.263], ["H", 0.1817, 0.3009, 0.2719], ["H", 0.9433, 0.0851, 0.9], ["H", 0.5229, 0.321, 0.8997], ["H", 0.4534, 0.802, 0.9025], ["H", 0.994, 0.5324, 0.8599]]}, "definitions": "The barrier for holes is the channel's valence edge less the insulator's, and that for electrons is the insulator's conduction edge less the channel's. By our own rule, the glass's valence edge passes over one filled level for every 20 anions, which in oxides usually puts it 0.2 to 0.7 eV under the highest, and with nitrogen can put it further. Its conduction edge passes over up to as many empty levels that are spread over fewer than ten atoms.", "run_times": ["r²SCAN and HSE06 on the channel in our DFT code, 2 runs (3 to 12 atoms): 24 to 45 s each on 16 vCPUs (AMD EPYC, Intel Xeon).", "melt, quench and vibrations of the glass with PET-MAD, 6 runs (99 atoms): 2,179 to 2,580 s each on 4 vCPUs (AMD EPYC).", "r²SCAN relaxation of the glass in our DFT code, 6 runs (99 atoms): 121 to 336 s each on 16 vCPUs (AMD EPYC, Intel Xeon).", "levels of the glass in our DFT code, once with HSE06 and twice with dielectric-dependent PBE0, 6 runs (99 atoms): 197 to 767 s each on 16 vCPUs (AMD EPYC, Intel Xeon).", "melt and quench of the film with PET-MAD, 16 runs (133 atoms): 1,903 to 3,085 s each on 4 vCPUs (AMD EPYC).", "relaxation of the sheet on the film with PET-MAD and D3, 16 runs (169 atoms): 377 to 664 s each on 4 vCPUs (AMD EPYC).", "r²SCAN+rVV10 relaxation of the stack in our DFT code, 16 runs (169 atoms): 89 to 166 s each on 16 vCPUs (AMD EPYC, Intel Xeon)."]}